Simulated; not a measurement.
{"formula": "BaCaAsCl", "space_group": "R3m", "property": "relaxed structure and formation energy", "method": {"name": "r²SCAN+rVV10", "program": "dft"}, "notes": ["A learned potential took the relaxation's first steps, and DFT finished it. No distortion of lower symmetry was looked for, except any that an order of spins or orbitals brings, so the crystal may be unstable against one.", "The hull is built from a list of measured and predicted phases of these elements, in the same method. Most of those were relaxed by a learned potential and then loosely by DFT, which in a few left the potential's cell as it was.", "The formation energy is relative to bcc Ba, fcc Ca, grey As and Cl₂ molecules.", "Our list of phases has no other structure of this formula, so none was compared.", "The gap in r²SCAN+rVV10 is typically 20 to 30% too narrow, by our tests."], "values": {"formation_energy_eV_per_atom": -1.96, "energy_above_hull_meV_per_atom": 60, "cohesive_energy_eV_per_atom": 4.16, "band_gap_eV": 1.43, "gap_is_direct": false, "least_direct_gap_eV": 1.6, "density_g_per_cm3": 3.85, "volume_Å3_per_atom": 31.01, "magnetic_order": "none", "dimensions_of_bonding": 3, "is_polar": true, "nearest_neighbours_Å": {"Ca–As": 2.93, "Ba–As": 3.17, "Ca–Cl": 3.19}, "neighbours": {"Ba": "3 As at 3.17 Å and 3 Cl at 3.31 Å [BaAs₃Cl₃ octahedron, angles 86 to 92°]", "Ca": "3 As at 2.93 Å and 3 Cl at 3.19 Å [CaAs₃Cl₃ octahedron, angles 85 to 100°]", "As": "3 Ca at 2.93 Å and 3 Ba at 3.17 Å", "Cl": "3 Ca at 3.19 Å and 3 Ba at 3.31 Å"}, "lowest_mixture_of_other_formulas": [{"formula": "BaCa2As2", "space_group": "P-3m1", "share_of_atoms": 0.625, "formation_energy_eV_per_atom": -1.415, "structure_is_by_analogy": true}, {"formula": "BaCl2", "space_group": "Pnma", "share_of_atoms": 0.375, "formation_energy_eV_per_atom": -3.03, "structure_is_from": "the Materials Project"}], "energy_above_that_mixture_meV_per_atom": 60}, "structure": {"cell": {"a": 4.489, "c": 21.321}, "sites": [["Ba", "3a", 0, 0, 0], ["Ca", "3a", 0, 0, 0.4832], ["As", "3a", 0, 0, 0.7527], ["Cl", "3a", 0, 0, 0.237]], "relaxed_in": "r²SCAN+rVV10", "before_relaxation": {"source": "a calculated one from the Open Quantum Materials Database", "space_group": "R3m", "cell": {"a": 4.518, "c": 21.84}, "sites": [["Ba", "3a", 0, 0, 0], ["Ca", "3a", 0, 0, 0.4814], ["As", "3a", 0, 0, 0.7518], ["Cl", "3a", 0, 0, 0.2367]]}}, "notes_on_the_results": {"notes": ["Through its 3 As and 3 Cl, Ba shares edges with 6 Ba and 6 Ca, and corners with 6 Ca. Through its 3 As and 3 Cl, Ca shares edges with 6 Ba and 6 Ca, and corners with 6 Ba.", "No moments survive from a start with parallel spins.", "The band gap is indirect, from Γ to the zone-boundary point k = (0, 0.5, 1). The least direct gap lies at the zone-boundary point k = (0, 0.5, 1). Here k is in the reciprocal axes of the conventional cell."], "on_the_method": {"known_error": "On compounds with a large volume per atom in our tests, it missed measured formation enthalpies by 0.06 eV per atom and volumes by 1.7% on average. Its competing phases and elements may have used any of our builds. Put on one zero, their energies agreed within 0.13 meV per atom in nine of ten, but about one magnetic run in fifty ended in another state."}}, "run_times": {"relaxation_and_ground_state": ["The learned potential PET-MAD, first guess at the structure, which DFT may not use (4 atoms): 11 s on 4 vCPUs (AMD EPYC).", "r²SCAN+rVV10 single point, 2 runs (4 atoms): 9 s (338 k-points) and 12 s (108 k-points, spin-polarised) on 4 vCPUs (Intel Xeon).", "r²SCAN+rVV10 relaxation (4 atoms, 108 k-points, 6 steps): 13 s on 4 vCPUs (Intel Xeon).", "r²SCAN+rVV10 single point with band energies, 2 runs (4 atoms, 108 k-points): 7 s (bands at 8 k-points) and 13 s (bands at 69 k-points) on 4 vCPUs (Intel Xeon).", "Together these used 4.3 vCPU-minutes."]}}